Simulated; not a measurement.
{"formula": "Bi2In4S9", "space_group": "P-3c1", "property": "band gap", "method": {"name": "HSE06, without phonons or spin–orbit coupling, but for the values that name the coupling", "program": "dft", "known_error": "In our tests on 56 compounds of Tl, Pb or Bi, HSE06 without spin–orbit coupling missed the measured gap by 0.5 eV on average, and was usually too wide."}, "notes": ["HSE06's band edges were sought on its k-mesh, at points where the ground state's bands lie at or near their edges, and where its own levels pointed to a narrower gap. So a place that symmetry doesn't fix is usually taken from those bands, and is only rough.", "The change that spin–orbit coupling makes to the gap is from HSE06 made self-consistent with it.", "HSE06's band edges weren't searched for again with the coupling, so its gap with that may really be narrower.", "In our tests on 16 gaps under 4 eV, HSE06 with the coupling was 0.2 eV narrower than measured on average, and it can be 1 eV narrower in an ionic crystal.", "Coordinates of k are in the reciprocal axes of the conventional cell."], "caution": "The crystal's structure or ground state is in some doubt; see the notes after the results.", "values": {"band_gap_eV": 1.95, "gap_type": "indirect", "valence_top_at": "near k = (0.17, 0.17, 0)", "conduction_bottom_at": "near k = (0, 0, 0.21)", "least_direct_gap_eV": 2.21, "least_direct_gap_at": "K", "band_gap_with_spin_orbit_eV": 1.67, "least_direct_gap_with_spin_orbit_eV": 1.9}, "structure": {"cell": {"a": 6.765, "c": 18.208}, "sites": [["Bi", "4c", 0, 0, 0.146], ["In", "4d", "1/3", "2/3", 0.0199], ["In", "4d", "1/3", "2/3", 0.3154], ["S", "6f", 0.32, 0, 0.25], ["S", "12g", 0.0343, 0.3829, 0.919]], "relaxed_in": "r²SCAN", "starting_structure": "a calculated one from the Alexandria database"}, "ground_state": {"method": "r²SCAN", "program": "dft", "energy_above_hull_meV_per_atom": 54, "band_gap_eV": 1.58, "band_gap_with_spin_orbit_eV": 1.36, "magnetic_order": "none"}, "notes_on_the_results": {"notes": ["The remaining notes are on the crystal's structure and ground state.", "Another structure of this formula, a measured one (COD 2107395) in space group P2_1/m, lies 48 meV per atom below the crystal.", "The ground state's band edges weren't searched for again with spin–orbit coupling, so its gap with that may be too wide."]}, "run_times": {"this_property": ["HSE06 single point with band energies (30 atoms, 36 k-points, bands at 5 k-points): 77 s on 32 vCPUs (AMD EPYC).", "HSE06 single point with band energies (30 atoms, 9 k-points, bands at 2 k-points): 38 s on 16 vCPUs (AMD EPYC).", "HSE06+SOC single point with band energies (30 atoms, 9 k-points, bands at 2 k-points): 3.1 min on 32 vCPUs (AMD EPYC).", "Together these used 2.5 vCPU-hours."]}}